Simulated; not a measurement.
{"material": "amorphous SiO₂/largely crystalline HfO₂ with an oxide layer of 75% Dy and 25% Cs", "family": "dipole layers between amorphous silica and largely crystalline hafnia", "design": {"dopant": "Dy", "codopant": "Cs", "share": 25}, "added_cations_1e14_per_cm2": {"Cs": 1.81, "Dy": 5.44}, "method": "Learned potentials made this structure. NEP89 quenched the two films, and PET-MAD relaxed them, and then, with every mass set to 25 u, melted the middle of the stack at 5000 K, held it at 3200 K for 4.5 ps, cooled it to 1400 K in 9 ps and then to 100 K, and relaxed it. r²SCAN in our DFT code at 500 eV (PAW, Γ point, dipole correction) then relaxed it for up to 12 steps, towards 0.12 eV/Å. Atoms tagged 0 stayed where the potentials put them, and those tagged 2 moved as one body. The undoped stacks' and crystalline oxides' values were calculated beforehand in our DFT code, with the same PAW files. A threshold shift is the vacuum step of a blank, which is the same stack with a layer of HfO₂, less this stack's. The learned potential is poor for open 4f shells, so it melted Y in place of Dy, and only the DFT relaxation tells the two apart. There Dy is trivalent, with its 4f electrons held in the core, so their levels are left out of the gap.", "check_against_measurements": "This method missed its check: for six elements, differences between mean shifts were 0.32 V off, where 0.25 was allowed and predicting no change gives 0.44. That supports a large change's direction, and not its size. The other quantities are unchecked. No measured shift was compared for Cs. Measured with Dy alone, in other stacks: about −0.25 V from a 1 nm cap, of which an unknown share reached the interface (Van Elshocht et al., Journal of Vacuum Science and Technology B 27, 209, 2009).", "limits": "There is no silicon channel, gate metal or fixed charge, and the layer was put at the interface by hand. The potentials have no explicit long-range electrostatics. PET-MAD's energies favour large dipoles more than r²SCAN's do, so it probably exaggerates differences between layers. The slab's free faces can set its gap. The melt's height is fixed by an assumed volume for each oxide, which the added thickness mostly repeats.", "note": "This is one small glass. Its step scatters from glass to glass by 0.6 to 1.2 V, depending on the layer, so only the mean of many is a prediction. A state's shares are as our DFT code divides it among the atoms, and another division would give other shares.", "caution": "Some of these results are doubtful; see the notes after them.", "zero_of_the_shifts": "The blank only adds HfO₂ to HfO₂, which should shift nothing, yet its vacuum step lies 0.26 ± 0.05 V from that of the stack with no layer, for an unknown cause. So the zero of these shifts is unsure by about that much, and those from the blank were mostly more negative than the measured ones.", "threshold_shift_of_all_cells_V": {"mean": -0.76, "standard_error": 0.079, "cells": 125, "mean_from_the_stack_with_no_layer": -0.489}, "r2SCAN": {"vacuum_step_hafnia_less_silica_eV": 0.688, "slab_gap_eV": 4.135, "highest_filled_state_shares": {"Si": 0.0, "O": 0.95, "Hf": 0.05, "Dy": 0.0, "Cs": 0.0}, "lowest_empty_state_shares": {"Si": 0.01, "O": 0.42, "Hf": 0.56, "Dy": 0.0, "Cs": 0.0}, "threshold_shift_V": -1.085, "largest_force_left_eV_per_angstrom": 0.079, "dopants": {"Cs": {"effective_coordination_number": 7.28, "oxygen_bond_angstrom": 2.953, "share_of_its_oxygens_on_Si": 0.89, "share_of_its_oxygens_on_Hf": 0.28}, "Dy": {"effective_coordination_number": 5.68, "oxygen_bond_angstrom": 2.261, "share_of_its_oxygens_on_Si": 0.48, "share_of_its_oxygens_on_Hf": 0.63}}, "Si_O_Si_bridges": 41, "oxygens_on_one_Si": 14, "O_O_bonds": 0}, "structure_from_the_learned_potentials": {"cell_angstrom": [10.5, 10.5, 30.0], "elements": "Si O O Si Si Si Si O O Si Si O Si O O O O O O Si O O Si O O O O Si O Si O Si O O O O O O Si O O O Si O Si O Si Si O Si O Si Si O O Si O O O O O O O Si O Si O O O O O O O O O O Hf O O O O O O Hf Hf O Hf Hf Hf Hf O Hf O O Hf Hf Hf O O O O O O Hf Hf O O O O O O O Hf O O Hf O O O O O Hf O Hf O O O O O O O Hf O Hf O Hf Hf O O O Hf O Hf Hf Dy O O O O Dy O Cs Dy Dy O O O Dy Dy O Cs O", "tags": "111001111100101010001101100110101000101010111000011100101001101101110101111211211211111112111211211121221121112122111221211122121221121121112211111111111111111111", "positions_angstrom": [[4.24, 5.07, 14.537], [3.662, 5.253, 12.972], [2.358, 9.196, 10.276], [3.596, 3.694, 6.446], [5.059, 10.08, 8.266], [9.475, 5.17, 12.171], [4.263, 5.401, 11.452], [2.846, 5.361, 15.354], [8.922, 3.84, 12.881], [2.459, 7.639, 10.863], [6.963, 6.134, 8.033], [6.933, 4.547, 8.324], [10.012, 0.317, 11.297], [4.485, 0.013, 5.055], [4.841, 8.472, 16.599], [4.47, 0.942, 7.569], [8.902, 1.399, 11.718], [0.477, 1.61, 7.713], [4.698, 9.013, 7.118], [1.615, 8.083, 6.904], [3.963, 6.938, 10.953], [10.103, 5.675, 9.143], [4.222, 6.594, 6.398], [0.411, 4.804, 11.406], [7.609, 3.299, 10.751], [10.227, 4.294, 7.055], [6.672, 10.283, 8.432], [3.257, 0.108, 10.483], [6.992, 2.248, 13.389], [5.058, 1.201, 6.052], [9.73, 6.361, 13.239], [3.952, 9.093, 5.654], [10.144, 0.215, 9.61], [4.401, 7.62, 5.118], [2.312, 8.982, 5.695], [0.42, 6.954, 6.832], [1.833, 7.633, 12.308], [8.428, 6.353, 7.33], [4.028, 2.983, 9.441], [5.656, 6.439, 7.141], [1.786, 6.486, 9.879], [4.059, 3.789, 7.993], [2.095, 1.028, 12.988], [3.116, 1.619, 9.774], [7.053, 3.177, 9.248], [4.502, 2.638, 5.602], [7.608, 0.792, 7.533], [0.862, 3.185, 7.53], [8.03, 2.126, 8.405], [6.934, 6.474, 11.072], [0.932, 0.841, 11.863], [0.926, 5.103, 9.888], [9.959, 5.845, 7.571], [2.048, 3.235, 6.429], [9.565, 9.423, 11.932], [10.395, 0.1, 7.966], [6.722, 6.868, 9.466], [1.39, 3.783, 8.956], [3.802, 5.15, 5.797], [4.595, 9.972, 9.786], [3.37, 0.415, 12.073], [8.996, 0.065, 7.104], [2.282, 2.504, 13.505], [5.196, 9.933, 17.25], [0.916, 9.347, 7.705], [8.003, 2.64, 12.216], [5.583, 2.531, 9.526], [5.868, 5.32, 11.479], [6.688, 1.162, 6.217], [3.682, 4.171, 10.545], [2.917, 7.122, 7.313], [8.412, 5.792, 11.125], [4.47, 2.862, 20.518], [1.732, 3.437, 20.35], [6.842, 6.886, 18.657], [6.937, 0.184, 24.945], [6.4, 6.658, 16.483], [1.546, 9.265, 17.78], [8.867, 5.96, 23.305], [6.054, 0.339, 16.161], [6.908, 1.822, 20.257], [10.131, 3.92, 22.563], [7.962, 4.619, 19.394], [7.91, 2.738, 18.7], [9.421, 4.276, 16.037], [6.268, 6.128, 21.926], [0.897, 9.629, 15.724], [5.452, 7.028, 20.221], [0.333, 2.264, 21.329], [5.465, 5.76, 23.814], [9.146, 7.221, 21.064], [5.785, 2.23, 21.952], [3.674, 7.929, 19.084], [3.777, 9.351, 23.773], [7.218, 10.292, 20.108], [10.46, 5.821, 22.062], [7.804, 7.538, 22.598], [4.006, 5.362, 20.184], [9.639, 9.383, 14.918], [0.388, 3.098, 16.946], [6.849, 4.761, 24.788], [4.582, 3.572, 14.982], [0.569, 7.461, 23.068], [5.697, 9.802, 23.754], [2.266, 6.678, 20.075], [6.643, 8.449, 21.009], [7.611, 2.626, 22.855], [1.204, 8.413, 20.335], [3.743, 7.529, 21.484], [0.301, 5.686, 20.069], [2.189, 2.423, 22.689], [0.408, 4.47, 14.754], [2.941, 0.495, 22.517], [6.263, 7.83, 23.925], [4.802, 5.637, 17.507], [8.847, 6.412, 19.084], [2.794, 3.347, 17.78], [6.582, 0.216, 22.137], [4.823, 4.047, 22.791], [9.215, 8.351, 18.19], [3.71, 6.491, 24.316], [3.157, 3.937, 21.723], [3.857, 0.03, 20.886], [10.264, 9.976, 18.8], [8.746, 9.217, 23.216], [10.09, 0.752, 22.66], [10.237, 0.251, 16.956], [9.102, 2.347, 24.894], [8.293, 2.668, 16.605], [2.038, 5.586, 22.282], [4.657, 1.237, 23.341], [0.895, 4.08, 18.585], [9.884, 2.772, 19.65], [8.379, 0.876, 23.775], [2.027, 5.841, 18.302], [10.41, 9.224, 21.988], [8.503, 4.003, 23.99], [8.386, 0.603, 18.555], [1.148, 0.518, 20.216], [9.128, 9.878, 20.553], [2.66, 7.619, 23.072], [1.656, 9.55, 22.821], [2.81, 9.826, 19.339], [4.458, 3.954, 18.586], [3.112, 7.097, 16.914], [1.607, 7.778, 15.415], [7.62, 5.223, 15.935], [6.946, 7.742, 12.022], [6.239, 9.63, 18.469], [2.087, 3.209, 15.537], [5.234, 6.276, 14.839], [4.805, 8.985, 13.628], [8.585, 8.207, 13.449], [8.176, 9.833, 16.599], [7.376, 8.103, 15.478], [9.892, 5.383, 17.643], [1.931, 0.133, 14.36], [6.382, 2.486, 15.521], [1.396, 6.258, 13.877], [3.894, 0.158, 17.873], [9.076, 8.263, 9.554], [5.987, 2.952, 17.853]]}, "structure_after_r2SCAN": {"cell_angstrom": [10.5, 10.5, 30.0], "elements": "Si O O Si Si Si Si O O Si Si O Si O O O O O O Si O O Si O O O O Si O Si O Si O O O O O O Si O O O Si O Si O Si Si O Si O Si Si O O Si O O O O O O O Si O Si O O O O O O O O O O Hf O O O O O O Hf Hf O Hf Hf Hf Hf O Hf O O Hf Hf Hf O O O O O O Hf Hf O O O O O O O Hf O O Hf O O O O O Hf O Hf O O O O O O O Hf O Hf O Hf Hf O O O Hf O Hf Hf Dy O O O O Dy O Cs Dy Dy O O O Dy Dy O Cs O", "tags": "111001111100101010001101100110101000101010111000011100101001101101110101111211211211111112111211211121221121112122111221211122121221121121112211111111111111111111", "positions_angstrom": [[4.478, 5.06, 14.423], [3.792, 5.344, 12.902], [2.39, 9.203, 10.178], [3.596, 3.694, 6.446], [5.059, 10.08, 8.266], [9.604, 5.191, 12.203], [4.349, 5.448, 11.371], [3.099, 5.281, 15.277], [8.964, 3.893, 12.899], [2.499, 7.641, 10.753], [6.963, 6.134, 8.033], [6.933, 4.547, 8.324], [10.159, 0.385, 11.257], [4.485, 0.013, 5.055], [5.283, 8.433, 16.414], [4.47, 0.942, 7.569], [9.227, 1.63, 11.59], [0.477, 1.61, 7.713], [4.698, 9.013, 7.118], [1.615, 8.083, 6.904], [4.009, 6.959, 10.835], [10.106, 5.672, 9.141], [4.222, 6.594, 6.398], [0.495, 4.815, 11.384], [7.662, 3.351, 10.723], [10.227, 4.294, 7.055], [6.672, 10.283, 8.432], [3.29, 0.099, 10.442], [7.159, 2.104, 13.25], [5.058, 1.201, 6.052], [9.938, 6.342, 13.282], [3.952, 9.093, 5.654], [10.218, 0.214, 9.593], [4.401, 7.62, 5.118], [2.312, 8.982, 5.695], [0.42, 6.954, 6.832], [1.828, 7.626, 12.17], [8.428, 6.353, 7.33], [4.062, 2.985, 9.439], [5.656, 6.439, 7.141], [1.822, 6.486, 9.771], [4.059, 3.789, 7.993], [2.326, 1.164, 12.842], [3.147, 1.625, 9.755], [7.073, 3.187, 9.244], [4.502, 2.638, 5.602], [7.608, 0.792, 7.533], [0.862, 3.185, 7.53], [8.03, 2.126, 8.405], [7.042, 6.503, 11.073], [1.139, 0.762, 11.791], [0.953, 5.116, 9.858], [9.959, 5.845, 7.571], [2.048, 3.235, 6.429], [9.579, 9.562, 11.906], [10.395, 0.1, 7.966], [6.8, 6.875, 9.464], [1.39, 3.783, 8.956], [3.802, 5.15, 5.797], [4.638, 9.959, 9.785], [3.541, 0.38, 12.014], [8.996, 0.065, 7.104], [2.554, 2.689, 13.113], [5.667, 9.885, 17.052], [0.916, 9.347, 7.705], [8.143, 2.672, 12.146], [5.614, 2.527, 9.521], [5.952, 5.364, 11.437], [6.688, 1.162, 6.217], [3.754, 4.204, 10.506], [2.917, 7.122, 7.313], [8.526, 5.835, 11.177], [4.919, 2.77, 20.287], [2.213, 3.404, 20.106], [7.324, 6.802, 18.415], [7.436, 0.112, 24.699], [6.779, 6.565, 16.317], [2.011, 9.229, 17.548], [9.365, 5.888, 23.059], [6.494, 0.31, 15.96], [7.377, 1.761, 20.025], [10.63, 3.848, 22.317], [8.531, 4.554, 19.099], [8.363, 2.67, 18.48], [9.77, 4.227, 15.824], [6.774, 6.046, 21.669], [1.33, 9.648, 15.543], [5.935, 6.951, 20.003], [0.83, 2.208, 21.107], [5.963, 5.688, 23.568], [9.642, 7.165, 20.821], [6.272, 2.172, 21.716], [4.136, 7.854, 18.856], [4.276, 9.28, 23.527], [7.705, 10.225, 19.896], [10.949, 5.751, 21.818], [8.302, 7.466, 22.352], [4.482, 5.278, 19.956], [10.088, 9.271, 14.768], [0.725, 3.068, 16.727], [7.348, 4.69, 24.542], [4.874, 3.55, 14.763], [1.068, 7.389, 22.822], [6.196, 9.731, 23.508], [2.751, 6.594, 19.845], [7.134, 8.374, 20.76], [8.109, 2.555, 22.609], [1.701, 8.335, 20.096], [4.256, 7.449, 21.25], [0.757, 5.62, 19.808], [2.687, 2.351, 22.443], [0.714, 4.359, 14.498], [3.44, 0.423, 22.271], [6.761, 7.759, 23.679], [5.212, 5.566, 17.317], [9.353, 6.394, 18.828], [3.172, 3.247, 17.514], [7.081, 0.144, 21.891], [5.321, 3.975, 22.545], [9.7, 8.337, 17.97], [4.209, 6.42, 24.07], [3.642, 3.866, 21.501], [4.375, -0.088, 20.661], [10.747, 9.967, 18.592], [9.244, 9.146, 22.97], [10.588, 0.68, 22.414], [10.68, 0.25, 16.757], [9.6, 2.275, 24.648], [8.675, 2.588, 16.384], [2.536, 5.514, 22.036], [5.156, 1.166, 23.095], [1.329, 4.027, 18.348], [10.361, 2.672, 19.432], [8.878, 0.804, 23.529], [2.516, 5.757, 18.085], [10.909, 9.146, 21.76], [9.002, 3.931, 23.744], [8.867, 0.56, 18.358], [1.666, 0.451, 19.997], [9.619, 9.82, 20.328], [3.159, 7.547, 22.826], [2.154, 9.478, 22.575], [3.291, 9.748, 19.129], [4.816, 3.872, 18.368], [3.544, 7.079, 16.698], [2.173, 7.861, 15.139], [7.897, 5.075, 15.698], [7.086, 7.794, 11.978], [6.749, 9.576, 18.231], [2.397, 3.079, 15.282], [5.466, 6.276, 14.719], [5.102, 9.09, 13.539], [8.807, 8.184, 13.401], [8.622, 9.817, 16.44], [7.772, 8.045, 15.364], [10.36, 5.437, 17.32], [2.218, 0.509, 14.359], [6.708, 2.496, 15.399], [1.663, 6.236, 13.792], [4.371, 0.11, 17.682], [9.137, 8.278, 9.578], [6.394, 2.918, 17.678]]}, "notes_on_the_results": {"known_limit": "Where our DFT code holds a lanthanide's 4f shell in the core, it uses pslibrary's PAW files with an added f projector. That projector was set by agreement with VASP, so a repeat in VASP isn't wholly independent. "}, "run_times": ["melt and quench of 2 cells with the learned potential PET-MAD, 64 runs (162 atoms): 1,912 to 5,877 s each on 4 vCPUs (AMD EPYC, Intel Xeon).", "r²SCAN relaxation in our DFT code, 126 runs (162 atoms): 134 to 1,678 s each on 16 vCPUs (AMD EPYC, Intel Xeon).", "HSE06 single point in our DFT code, 4 runs (162 atoms): 499 to 772 s each on 16 vCPUs (AMD EPYC)."]}